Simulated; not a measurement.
{"formula": "CuAsS", "space_group": "R-3m", "property": "plasma frequency and Fermi velocity", "method": {"name": "r²SCAN+rVV10", "program": "The DFT code and BoltzTraP2 26.3.1", "known_error": "In our tests on 28 metals, its plasma frequencies missed the measured ones by 13% in the median and were mostly too high, most of all in the magnets Fe and FeSn, at 1.7 and 2.6 times the measured."}, "notes": ["BoltzTraP2 interpolated the bands from 1313 irreducible k-points. The sums over the Fermi surface are at 300 K, without spin–orbit coupling. The plasma frequency is Drude's, unscreened. All electrons are taken to have one mean free path λ, which isn't calculated. Correlations that make electrons heavier are left out."], "values": {"plasma_frequency_eV": 3.9, "rms_fermi_velocity_1e5_m_per_s": 4.08, "resistivity_times_mean_free_path_1e-16_ohm_m2": 14.0, "lowest_plasma_frequency_eV": 3.02, "highest_plasma_frequency_eV": 4.27, "resistivity_times_mean_free_path_along_best_axis_1e-16_ohm_m2": 11.6, "resistivity_times_mean_free_path_along_worst_axis_1e-16_ohm_m2": 24.1}, "structure": {"cell": {"a": 3.668, "c": 28.765}, "sites": [["Cu", "6c", 0, 0, 0.1959], ["As", "6c", 0, 0, 0.3563], ["S", "6c", 0, 0, 0.1127]], "relaxed_in": "r²SCAN+rVV10", "starting_structure": "a calculated one from the Alexandria database"}, "ground_state": {"method": "r²SCAN+rVV10", "program": "dft", "energy_above_hull_meV_per_atom": 93, "magnetic_order": "none"}, "notes_on_the_results": {"notes": ["The plasma frequency is 4.27 eV in the ab plane and 3.02 along c, with a root mean square of 3.90. On their own k-mesh, these sums have 0.65 states per eV and atom at the Fermi level.", "The resistivity times λ is 11.6 × 10⁻¹⁶ Ω m² in the ab plane and 24.1 along c, with a harmonic mean of 14.0.", "The remaining notes are on the crystal's structure and ground state.", "The crystal's relaxation began in space group C2/m with 6 atoms in the primitive cell, and ended within 0.03 Å of the higher symmetry of space group R-3m.", "The crystal lies 93 meV per atom above another structure of this formula, a measured one (COD 2217766) in space group Pnma."]}, "run_times": {"this_property": ["r²SCAN+rVV10 single point with band energies, 5 runs (6 atoms, 384 k-points): from 8 s (bands at 189 k-points) to 21 s (bands at 1,313 k-points) on 16 vCPUs (AMD EPYC), summing to 64 s.", "BoltzTraP2, band interpolation and Boltzmann transport, 3 runs (6 atoms, 6 bands): from 6 s (189 irreducible k-points) to 13 s (1,313 irreducible k-points) on 4 vCPUs (AMD EPYC), summing to 25 s.", "Together these used 19 vCPU-minutes."]}}